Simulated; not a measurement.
{"formula": "MgNiF5", "space_group": "C2/c", "property": "dielectric response", "method": {"name": "r²SCAN+U (U = 2.4 eV on Ni) finite displacements for the vibrations and the Born charges, by forces and Berry phases, and HSE06 perturbation theory for the electronic permittivity, at 0 K, in its magnetic order", "program": "dft", "known_error": "In our tests of this method on magnetic insulators in which HSE06 gave a value, most of them with a U, the electronic permittivity was typically 5% from the measured one (12 crystals, whose mean errors reached 10%), and the static one typically 7% (15, many measured at room temperature, whose mean errors reached 21%)."}, "notes": ["Perturbation theory here doesn't take r²SCAN with spin, so the electronic permittivity is HSE06's, on the same structure.", "The indices and the reflectance, at normal incidence, hold well below the gap and above the vibrations, and the polarisability is by Clausius and Mossotti's relation. A single permittivity is a mean over directions, and the single index and the reflectance follow from the mean electronic permittivity. The principal indices are listed lowest first, and the birefringence is their spread.", "Tensors have x along a and y in the plane of a and b, and a Born tensor is that of the atom at its site's listed position, with a row for each direction of the field. An element's sites are numbered in the structure's order.", "The listed frequencies are harmonic, at Γ and transverse, with each degenerate set given once. Stability away from Γ wasn't calculated.", "The remaining notes are on the crystal's structure and ground state.", "In our tests on five chlorides and bromides, the gap in r²SCAN with a U was up to 1.5 eV too narrow. We have tested no fluoride, whose gap may be several eV too narrow.", "r²SCAN+U can choose the wrong magnetic order, or give one to a crystal that really has none."], "caution": "Some of these results are doubtful; see the notes after them.", "values": {"static_permittivity": 7.54, "electronic_permittivity": 2.43, "ionic_permittivity": 5.12, "refractive_index": 1.56, "principal_refractive_indices": [1.513, 1.571, 1.589], "birefringence": 0.076, "reflectance_below_the_gap": 0.048, "electronic_polarisability_Å3_per_formula_unit": 6.19, "static_permittivity_tensor": [[6.64, 0, -3.42], [0, 5.64, 0], [-3.42, 0, 10.3]], "electronic_permittivity_tensor": [[2.42, 0, 0.08], [0, 2.52, 0], [0.08, 0, 2.33]], "born_charges_e": [{"site": "Mg", "mean": 2.46, "tensor": [[2.59, 0, 0.14], [0, 2.57, 0], [0.29, 0, 2.21]]}, {"site": "Ni", "mean": 2.49, "tensor": [[2.48, -0.13, 0.01], [0.05, 2.48, 0.01], [0.01, 0.23, 2.51]]}, {"site": "F1", "mean": -1.05, "tensor": [[-0.79, 0, 0.49], [0, -0.88, 0], [0.48, 0, -1.47]]}, {"site": "F2", "mean": -1.0, "tensor": [[-0.58, -0.22, 0.19], [-0.18, -1.61, 0.26], [0.17, 0.19, -0.82]]}, {"site": "F3", "mean": -0.95, "tensor": [[-1.57, -0.09, -0.51], [-0.08, -0.47, -0.03], [-0.56, -0.02, -0.81]]}], "infrared_active_frequencies_cm-1": [75, 155, 175, 185, 192, 224, 237, 248, 274, 296, 305, 331, 333, 381, 408, 421, 469, 578, 582, 653, 668], "permittivity_that_each_adds": [2.06, 0.0, 0.69, 0.06, 0.0, 0.17, 0.25, 0.08, 0.12, 0.0, 0.21, 0.31, 0.02, 0.3, 0.16, 0.01, 0.17, 0.02, 0.2, 0.25, 0.01], "other_optical_frequencies_cm-1": [20, 61, 85, 117, 161, 212, 258, 264, 289, 294, 315, 334, 384, 439, 444, 501, 614, 638], "highest_polar_longitudinal_frequency_cm-1": 763}, "structure": {"cell": {"a": 8.341, "b": 5.854, "c": 7.425, "beta": 117.35}, "sites": [["Mg", "4e", 0, 0.466, 0.25], ["Ni", "4a", 0, 0, 0], ["F", "4e", 0, 0.122, 0.25], ["F", "8f", 0.0264, 0.3012, 0.9585], ["F", "8f", 0.2389, 0.0382, 0.6348]], "relaxed_in": "r²SCAN+U (U = 2.4 eV on Ni)", "starting_structure": "a calculated one from the Materials Project"}, "ground_state": {"method": "r²SCAN+U", "program": "dft", "energy_above_hull_meV_per_atom": 43, "magnetic_order": "antiferromagnetic"}, "notes_on_the_results": {"notes": ["Of the 5.12 that the ions add to the mean permittivity, 2.06 comes from the vibration at 75 cm⁻¹ (kinetic energy 56% F, 24% Ni and 20% Mg) and 0.69 from that at 175 cm⁻¹ (47% F and 47% Mg). The polar vibrations' mean frequency, weighted by what each adds and taken over inverse squares, is 112 cm⁻¹.", "The lowest optical vibration's kinetic energy is 99% F, and the highest one's 69% F and 31% Ni.", "The lowest vibration at Γ, at 20 cm⁻¹, is too near zero to tell whether the crystal would distort.", "Where the gap without exact exchange is narrow or closed, as it is here, HSE06's electronic permittivity can be far off.", "The structure's symmetry forbids piezoelectricity.", "For comparison, the crystal was relaxed again and calculated wholly in PBEsol, with a U of 6.2 eV on Ni. Its volume there is 1.2% larger. Its gap on the k-mesh is then 1.48 eV. That gives a mean electronic permittivity of 2.84 and a static one of 7.90, with the lowest vibration at 15 cm⁻¹. That relaxation, and any run in PBEsol with phonons or Berry phases, count in this record's times, but not in its values."]}, "run_times": {"this_property": ["r²SCAN+U finite-difference Γ-point phonons with their ground state (14 atoms, 96 k-points, spin-polarised): 8.6 min on 16 vCPUs (Intel Xeon).", "r²SCAN+U single point with Berry-phase polarisation, 22 runs (14 atoms, 6×6×6 k-mesh, spin-polarised): 18 s to 2.0 min each on 16 vCPUs (Intel Xeon), summing to 19 min.", "HSE06 single point (14 atoms, 32 k-points, spin-polarised): 8.0 min on 16 vCPUs (Intel Xeon).", "HSE06 DFPT permittivity and Born charges with their ground state (14 atoms, 32 k-points, further k-points of its own for the field's response, spin-polarised): 11 min on 16 vCPUs (Intel Xeon).", "PBEsol+U single point, 4 runs (14 atoms, spin-polarised): from 14 s (45 k-points, light settings) to 26 s (60 k-points) on 4 vCPUs (Intel Xeon), summing to 82 s.", "PBEsol+U single point (14 atoms, 252 k-points, spin-polarised): 15 s on 16 vCPUs (Intel Xeon).", "PBEsol+U search for the lowest filling of the orbitals, 2 runs (14 atoms, 18 k-points, spin-polarised, light settings): 12 to 28 s each on 4 vCPUs (Intel Xeon).", "PBEsol+U relaxation (14 atoms, 60 k-points, spin-polarised, 7 steps): 42 s on 16 vCPUs (Intel Xeon).", "PBEsol+U single point with band energies, 2 runs (14 atoms, 252 k-points, spin-polarised): 14 s (bands at 197 k-points) and 15 s (bands at 43 k-points) on 16 vCPUs.", "PBEsol+U DFPT Γ-point phonons, permittivity and Born charges with their ground state (14 atoms, 96 k-points, further k-points of its own for the field's response, spin-polarised): 2.5 min on 16 vCPUs (Intel Xeon).", "Together these used 14 vCPU-hours."]}}